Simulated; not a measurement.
{"formula": "YAu3", "space_group": "Pmmn", "property": "a structure, formation energy and energy above competing phases from up to four learned potentials", "method": {"name": "a look by learned potentials, starting from the crystal as relaxed in r²SCAN", "program": "UPET 0.3.1; MACE 0.3.16; ASE 3.30", "run_in": "the learned potential PET-MAD", "as_run": ["Learned potentials relaxed the crystal again, with its symmetry kept, so the structure and all values here come from their relaxations and not from DFT's. They give no moments and no gap. This is PET-MAD's structure."], "in_general": "Up to four learned potentials, and not DFT, relax the crystal, its elements and its likeliest competing phases: PET-MAD 1.6 and PET-OMATPES, which learned r²SCAN, and PET-OMat and MACE-MPA-0, which learned PBE. The first that suits it gives the values. None has dispersion or tells magnetic orders apart. For nine in ten dense, nonmagnetic crystals, volume was within 1% of r²SCAN's, and energy above competing phases within 25 meV per atom. ASE relaxes each structure, and our own scripts compare their energies. A gas is taken as a solid, with a fixed correction to r²SCAN's gas in the potentials that learned that functional."}, "notes": ["potential | learned from | space group | volume (Å³ per atom) | formation energy (eV per atom) | height above the lowest mixture (meV per atom) | height above the formula's lowest other listed structure (meV per atom)", "Fixed settings of the potentials' relaxations of a crystal and its competing phases, unless a run says otherwise: BFGS moves the atoms and the cell together, in steps of up to 0.15 Å, until the forces are under 0.003 eV/Å or ten energies in a row lie within 0.04 meV per atom. It stops after 300 steps, or fewer in a cell of over 20 atoms, and has then settled only if its energy moved by under 2 meV per atom in the last fifth of those steps."], "values": {"volume_in_a_learned_potential_at_its_own_relaxed_structure_in_Å³_per_atom": 20.09, "formation_energy_in_a_learned_potential_at_its_own_relaxed_structures_in_eV_per_atom": -0.752, "energy_above_competing_phases_in_a_learned_potential_at_its_own_relaxed_structures_in_meV_per_atom": -28}, "structure": {"origin_choice": 2, "cell": {"a": 5.017, "b": 6.195, "c": 5.105}, "sites": [["Y", "2a", 0.25, 0.25, 0.1559], ["Au", "2b", 0.25, 0.75, 0.1688], ["Au", "4e", 0.25, 0.5083, 0.6611]], "relaxed_in": "r²SCAN", "starting_structure": "a calculated one from the Materials Project"}, "notes_on_the_results": {"notes": ["Learned potentials relaxed the crystal again, with its symmetry kept, so the structure and all values here come from their relaxations and not from DFT's. They give no moments and no gap. This is PET-MAD's structure.", "Relaxed YAu₃: space group Pmmn, 8 atoms in the primitive cell, 20.09 Å³ per atom, 14.05 g/cm³", "{\"group\": \"Pmmn\", \"origin\": 2, \"cell\": {\"a\": 5.001, \"b\": 6.202, \"c\": 5.182}, \"sites\": [[\"Y\", \"2a\", 0.25, 0.25, 0.1525], [\"Au\", \"2b\", 0.25, 0.75, 0.169], [\"Au\", \"4e\", 0.25, 0.5073, 0.6594]]}", "Neighbours: Y has 12 Au at 3.00 to 3.10 Å [anticuboctahedron]. Au1 has 8 Au (2 at 2.95, 2 at 3.04 and 4 at 3.10 Å) and 4 Y (2 at 3.00 and 2 at 3.10 Å) [anticuboctahedron]. Au2 has 8 Au at 2.95 to 3.19 Å and 4 Y (1 at 3.01, 1 at 3.07 and 2 at 3.08 Å) [anticuboctahedron].", "PET-MAD | r²SCAN | Pmmn | 20.09 | −0.752 | −28 | −28", "PET-OMATPES | r²SCAN | Pmmn | 19.87 | −0.770 | −28 | −38", "PET-OMat | PBE | Pmmn | 20.18 | −0.744 | −26 | −40", "MACE-MPA-0 | PBE | Pmmn | 20.32 | −0.717 | −38 | −29", "Each potential's energies are on its own scale. It relaxed the elements too, and the listed phases that were likeliest to compete: 2 compounds of other formulas and one other structure of this formula. In PET-MAD the energy above these competing phases is −28 meV per atom, which is the height above the mixture.", "In each potential, the lowest mixture is 62% YAu₄ (structure by analogy, space group I4/m) and 38% YAu₂ (from the Materials Project, space group I4/mmm), by atoms. In PET-MAD, PET-OMATPES and MACE-MPA-0, the formula's lowest other listed structure is YAu₃ (structure by analogy, space group P6_3/mmc, relaxed from Cmcm). In PET-OMat, it is YAu₃ (structure by analogy, space group Cmcm).", "Relaxing the crystal took 19 steps in PET-MAD, 15 steps in PET-OMATPES (from PET-MAD's result), 17 steps in PET-OMat and 14 steps in MACE-MPA-0."]}, "run_times": {"this_calculation": ["The learned potentials MACE-MPA-0, PET-MAD, PET-OMat and PET-OMATPES, relaxation in each, 8 runs: from 18 s (8 atoms) to 28 s (1 atom) on 4 vCPUs (AMD EPYC), summing to 3.1 min."]}}